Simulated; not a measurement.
{"formula": "Sc4AsO2", "space_group": "Cccm", "property": "electric field gradients and quadrupole couplings", "method": {"name": "r²SCAN", "program": "dft", "known_error": "In our tests on 74 crystals, none a known magnet or with a U, 83 quadrupole couplings lay typically 10% from the measured ones, but small ones can be far off, and in four salts with nearly degenerate d orbitals Fe's Mössbauer splittings were mostly 1.6 to 3 times too large."}, "notes": ["The gradients are for atoms at rest. Vzz is the tensor's principal value of largest size. A coupling is the size of eQVzz/h, for the isotope's tabulated quadrupole moment Q (Stone, IAEA, INDC(NDS)-0833, 2021). A site's number counts its element's sites in the structure's order.", "The gradients are those of the magnetic state, whose order, uneven filling of the orbitals or slight distortion can give a site a gradient or an asymmetry that the structure's symmetry forbids. Where it makes a site's atoms differ, the largest is given. An NQR line leaves out the hyperfine field of that order, which would split it."], "caution": "Some of these results are doubtful; see the notes after them.", "values": {"sites": {"Sc1": {"Vzz_1e21_V_per_m2": -4.34, "asymmetry": 0.69, "isotope": "45Sc", "quadrupole_coupling_size_MHz": 23.1, "highest_NQR_line_MHz": 4.7}, "Sc2": {"Vzz_1e21_V_per_m2": 4.15, "asymmetry": 0.74, "isotope": "45Sc", "quadrupole_coupling_size_MHz": 22.1, "highest_NQR_line_MHz": 4.45}, "As": {"Vzz_1e21_V_per_m2": 3.22, "asymmetry": 0.5, "Vzz_axis": "along b", "isotope": "75As", "quadrupole_coupling_size_MHz": 24.2, "highest_NQR_line_MHz": 12.6}, "O": {"Vzz_1e21_V_per_m2": 0.32, "asymmetry": 0.74, "isotope": "17O", "quadrupole_coupling_size_MHz": 0.197, "highest_NQR_line_MHz": 0.054}}}, "structure": {"cell": {"a": 5.874, "b": 9.368, "c": 9.091}, "sites": [["Sc", "8k", 0.25, 0.25, 0.1672], ["Sc", "8l", 0.2239, 0.5823, 0], ["As", "4a", 0, 0, 0.25], ["O", "8l", 0.1198, 0.3737, 0]], "relaxed_in": "r²SCAN", "starting_structure": "a calculated one from the Alexandria database"}, "ground_state": {"method": "r²SCAN", "program": "dft", "energy_above_hull_meV_per_atom": 110, "magnetic_order": "antiferromagnetic"}, "notes_on_the_results": {"notes": ["By Löwdin's projections, As's p orbital along the axis of Vzz holds 1.37 electrons, and the two across it 1.43 each on average. These counts move charge from anions to cations, so they compare only between sites with like neighbours, and to about 0.03 electron. In our tests an imbalance of under 0.2 electron followed the gradient poorly.", "At Sc1, Sc2 and O, a coarser mesh of k-points may change the gradient by up to a quarter, or by 0.04 × 10²¹ V/m² where it is small.", "The remaining notes are on the crystal's structure and ground state.", "Only some starts reach its moments, and DFT often gives such a metal moments that the real one lacks, so this one's may not be real."]}, "run_times": {"this_property": ["r²SCAN single point with electric field gradients, 2 runs (28 atoms, spin-polarised): 47 s (120 k-points) and 3.9 min (192 k-points) on 16 vCPUs.", "r²SCAN single point (28 atoms, 180 k-points, spin-polarised): 3.9 min on 16 vCPUs (Intel Xeon).", "Together these used 2.3 vCPU-hours."]}}